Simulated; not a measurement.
{"formula": "Sc2Zr3Fe2", "space_group": "C2/m", "property": "plasma frequency and Fermi velocity", "method": {"name": "r²SCAN", "program": "The DFT code and BoltzTraP2 26.3.1", "known_error": "In our tests on 28 metals, its plasma frequencies missed the measured ones by 13% in the median and were mostly too high, most of all in the magnets Fe and FeSn, at 1.7 and 2.6 times the measured."}, "notes": ["BoltzTraP2 interpolated the bands from 396 irreducible k-points. The sums over the Fermi surface are at 300 K, without spin–orbit coupling. The plasma frequency is Drude's, unscreened. All electrons are taken to have one mean free path λ, which isn't calculated. Correlations that make electrons heavier are left out.", "These are the figures of the magnetic order that is given, and can change much with that order.", "The remaining notes are on the crystal's structure and ground state.", "r²SCAN puts the magnetic metals Cr, Fe and Co too low in energy beside many of their compounds, so one that has been made can seem unstable, most of all where that element is among its competing phases.", "r²SCAN can give a metal moments that are too large, or that the real one lacks, and can choose the wrong order."], "structure": {"cell": {"a": 11.11, "b": 3.379, "c": 8.288, "beta": 116.64}, "sites": [["Sc", "4i", 0.3423, 0, 0.1876], ["Zr", "2a", 0, 0, 0], ["Zr", "4i", 0.1162, 0, 0.4363], ["Fe", "4i", 0.3253, 0, 0.7609]], "relaxed_in": "r²SCAN", "starting_structure": "a calculated one from the Alexandria database"}, "values": {"plasma_frequency_eV": 2.32, "rms_fermi_velocity_1e5_m_per_s": 2.25, "resistivity_times_mean_free_path_1e-16_ohm_m2": 22.6, "lowest_plasma_frequency_eV": 1.28, "highest_plasma_frequency_eV": 2.88, "resistivity_times_mean_free_path_along_best_axis_1e-16_ohm_m2": 15.5, "resistivity_times_mean_free_path_along_worst_axis_1e-16_ohm_m2": 60.1}, "ground_state": {"method": "r²SCAN", "program": "dft", "energy_above_hull_meV_per_atom": 109, "magnetic_order": "antiferromagnetic"}, "notes_on_the_results": {"notes": ["The plasma frequency is 2.88 eV along b, 2.48 at 10° from the normal to the ab plane and 1.28 at 10° from a, with a root mean square of 2.32. On their own k-mesh, these sums have 0.80 states per eV and atom at the Fermi level.", "The resistivity times λ is 15.5 × 10⁻¹⁶ Ω m² along b, 19.4 at 10° from the normal to the ab plane and 60.1 at 10° from a, with a harmonic mean of 22.6."]}, "run_times": {"this_property": ["r²SCAN single point with band energies, 3 runs (7 atoms, 735 k-points, spin-polarised): from 51 s (bands at 144 k-points) to 60 s (bands at 320 k-points) on 16 vCPUs (AMD EPYC), summing to 2.8 min.", "BoltzTraP2, band interpolation and Boltzmann transport, 2 runs (7 atoms, 10 bands): 4 s (144 irreducible k-points) and 5 s (396 irreducible k-points) on 4 vCPUs (AMD EPYC).", "Together these used 45 vCPU-minutes."]}}